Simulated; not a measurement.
{"fragment": "N2O", "formula": "N2O", "covered_by": "CH2CHCHCH2*, 2 in the cell, or 2.0 a nm²", "face": "Ru(0001)", "about": "Part of a network of reactions for the thermal atomic layer deposition of Ru on itself. The slab was cut from the crystal at rev-vdW-DF2's lattice (a = 2.711, c = 4.276 Å), and is 6.4 Å thick, with its lowest 50% of atoms held. In rev-vdW-DF2's tests of this slab with Cl, CO and an adatom, a finer k-mesh than the energies' moved an energy of adsorption by up to 0.01 eV (0.5%), a wider cell (where the site was the same) by 0.01 eV (0.6%), and more held layers by 0.07 eV (3.3%), where the percentages are of those energies' mean size.", "method": "Plane-wave PAW DFT in our DFT code. rev-vdW-DF2 made the structures and vibrations, from starts that learned potentials proposed, and r²SCAN+rVV10, optB88-vdW and RPBE are single points on those structures. optB88-vdW is close kin to rev-vdW-DF2, so their agreement shows little. RPBE has no dispersion, so it binds large fragments too weakly, to the slab and to each other. A star marks what is adsorbed. Energies are electronic, with no zero-point energy unless they say so. PET-MAD ran with D3 dispersion. The slab is Ru64, with its lowest 32 atoms held, in a cell of 1.02 nm² by 22.5 Å, with a dipole correction. Its k-mesh is 2×2 shifted for structures and 3×3 shifted for energies, which are extrapolated from a Gaussian smearing of 0.2 eV. Each energy had a search for lower electronic states. rev-vdW-DF2's also tested for a magnet, and the other methods have spin only where it found one. In a bond or a structure the slab's atoms are marked (s) and the layer's (l), and z is from the slab's highest atom under the layer alone. Atoms count as bonded within 1.22 times the sum of their covalent radii plus 0.1 Å, and hollows of different stacking aren't told apart. Wavenumbers are with the slab held still, so by the reduced mass the stretch of a bond to one of its atoms is too low, by up to about half where that atom is much the lighter. The layer is held still too, so the stretch of a heavy atom's bond to one of its light atoms can be several times too low. The layer's copies are spectators, and whatever the equation names is added to them. Every structure has that same count, which stay whole on the slab but are arranged anew, and its energy is taken against the layer alone, as its own search arranged it, which needn't be the lowest way. What is added can squeeze the spectators into the rest of a small cell, which can cost more than on a wide face at this coverage. Only a metal atom that is added, bare or in a complex, may bond to spectators, and not if one of its ligands is their like. Any other bond to one counts as another species, and so as another step. Whether such a layer would form, or last at a process's temperature, isn't tested here.", "the_layer_alone_in_rev-vdW-DF2": {"copies_by_their_bonds": {"C to 1 Ru (×2); C to 2 Ru; C to 3 Ru": 2}}, "known_errors": ["Against 9 binding energies of H, O and small molecules on Ru, Rh and Ir, derived from measurements, the mean absolute error was 0.33 eV (29% of the mean size) in rev-vdW-DF2, 0.49 (43%) in r²SCAN+rVV10, 0.33 (29%) in optB88-vdW and 0.29 (25%) in RPBE. In rev-vdW-DF2, all of them were too strong. RPBE's error is mostly that of NH₃ and two alkanes, which it binds too weakly or not at all. In rev-vdW-DF2, 7 differences between them of over 0.2 eV (0.61 on average) were 25% off, and 100% had the right sign. So rev-vdW-DF2 missed our pass mark (0.2 eV and 25%, with differences under 50% off and 85% right in sign). Trends between faces are barely tested. No measured case had a halogen, a precursor or a large ligand, or was on Mo or a compound.", "That check is of clean faces. Among spectators only two values were checked, water's binding among O on Ru and CO's barrier to burning among O on Rh (with 0.44 of a layer, against the measured 0.5), and the mean absolute error was 0.18 eV (20% of the mean size) in rev-vdW-DF2, 0.33 (37%) in r²SCAN+rVV10, 0.18 (21%) in optB88-vdW and 0.27 (30%) in RPBE. These are too few for a pass.", "A lower arrangement may exist. A fragment that is no step's reactant has seldom had such a start.", "Of 161 random states and tops on covered faces, a search twice as long from another seed found one lower by over 0.1 eV for 29 (18%), by 1.12 eV at most, and only a higher one for 25. It found one for 1 of the 2 that had none.", "In 14 random cases with no spin in the narrower cells, VASP's r²SCAN+rVV10 gave the saddles' heights over their two ends within 0.008 eV of this program's on average (1.0% of their mean size), and 0.04 eV at worst."], "search": "The learned potential PET-MAD relaxed 56 starts, and then 32 changes to the lowest. The starts brought the free molecule down onto the layer or into a hole in it, or took its poses from the clean face, so a lower form may lie behind a barrier. Another learned potential relaxed the lowest again. DFT relaxed 6 of the proposed structures.", "reaction": "N2O(g) → N2O*", "its_energy_eV": {"covered": {"rev-vdW-DF2": -1.47, "r²SCAN+rVV10": -1.67, "optB88-vdW": -1.5, "RPBE": -0.36, "range": "1.31 eV, 105% of their mean size (0.20 eV without RPBE)", "signs": "agree"}}, "entrance": "PET-MAD pressed the molecule through the layer onto the slab and lifted it off in several ways, and DFT relaxed only the highest point of the lowest one or two, with the height of its centre held and springs that keep its bonds from stretching far, which can raise it. A point whose layer then moved by over 0.8 Å is passed over, so the easiest way in may be lower. It lay 4.3 Å from the slab, and at -0.21 eV against the free molecule in rev-vdW-DF2. So no clear barrier over the gas was seen, but the potential may hide one further in.", "in_rev-vdW-DF2": {"bonded": "N to 3 Ru; N to 1 Ru; O to 1 Ru", "bonds_to_the_slab_Å": {"N1–Ru(s)": [2.0, 2.09, 2.11], "N2–Ru(s)": [2.14], "O3–Ru(s)": [2.11]}, "own_bonds_Å": {"N1–N2": 1.37, "N2–O3": 1.38}, "bader_charge_e": -1.27, "bader_charges_e": {"N1": -0.63, "N2": -0.02, "O3": -0.62}, "work_function_eV": {"the_layer_alone": 3.98, "with_it": 4.33}, "wavenumbers_cm-1": "152 191 305 340 439 463 674 709 858", "to_the_nearest_spectators_Å": ["N2–H(l) 2.68", "O3–H(l) 3.03"], "structure_Å": "N1 0.00 0.00 1.26; N2 -0.33 1.14 1.95; O3 -1.70 1.34 1.97; Ru(s) -1.24 -0.86 -0.04; Ru(s) 1.52 -0.77 0.01; Ru(s) 0.19 1.59 -0.08; Ru(s) -2.47 1.53 0.01; H(l) 2.28 1.08 2.55; H(l) -1.15 4.33 2.01"}, "notes": ["So that value says nothing of the layer's effect, and isn't given."], "run_times": ["a search for a fragment's layers with the learned potential PET-MAD (124 atoms): 1,649 s on 16 vCPUs (AMD EPYC).", "anneals by molecular dynamics, and relaxations with a learned potential, and not DFT (84 atoms): 85 s on one shared H100.", "relaxations with a learned potential, and not DFT, 2 runs (84 to 87 atoms): 1 to 2 s each on one shared H100.", "rev-vdW-DF2 relaxation of a slab in our DFT code, 10 runs (84 to 87 atoms): 66 to 800 s each on 16 vCPUs (AMD EPYC, Intel Xeon).", "rev-vdW-DF2 single point on a slab in our DFT code, with a search for lower electronic states, 6 runs (84 to 87 atoms): 29 to 842 s each on 16 vCPUs (AMD EPYC, Intel Xeon).", "a search for a fragment's poses with the learned potential PET-MAD (67 atoms): 562 s on 16 vCPUs (AMD EPYC).", "a search for a fragment's poses among spectators with the learned potential PET-MAD (87 atoms): 790 s on 16 vCPUs (AMD EPYC).", "r²SCAN+rVV10 single point on a slab in our DFT code, with a search for lower electronic states, 4 runs (84 to 87 atoms): 136 to 324 s each on 16 vCPUs (AMD EPYC, Intel Xeon).", "optB88-vdW single point on a slab in our DFT code, with a search for lower electronic states, 4 runs (84 to 87 atoms): 49 to 81 s each on 16 vCPUs (AMD EPYC).", "RPBE single point on a slab in our DFT code, with a search for lower electronic states, 4 runs (84 to 87 atoms): 37 to 71 s each on 16 vCPUs (AMD EPYC, Intel Xeon).", "rev-vdW-DF2 force constants of an adsorbate by finite differences in our DFT code (87 atoms): 345 s on 16 vCPUs (Intel Xeon).", "rev-vdW-DF2 relaxation with a molecule's height held in our DFT code, with the learned potential PET-MAD choosing the steps, 2 runs (87 atoms): 86 to 95 s each on 16 vCPUs (AMD EPYC)."]}